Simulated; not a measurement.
{"formula": "Sr3Ga2Ge2", "space_group": "C2/m", "property": "plasma frequency and Fermi velocity", "method": {"name": "r²SCAN", "program": "The DFT code and BoltzTraP2 26.3.1", "known_error": "In our tests on 28 metals, its plasma frequencies missed the measured ones by 13% in the median and were mostly too high, most of all in the magnets Fe and FeSn, at 1.7 and 2.6 times the measured."}, "notes": ["BoltzTraP2 interpolated the bands from 314 irreducible k-points. The sums over the Fermi surface are at 300 K, without spin–orbit coupling. The plasma frequency is Drude's, unscreened. All electrons are taken to have one mean free path λ, which isn't calculated. Correlations that make electrons heavier are left out."], "caution": "The crystal's structure or ground state is in some doubt; see the notes after the results.", "structure": {"cell": {"a": 11.64, "b": 4.543, "c": 8.184, "beta": 116.08}, "sites": [["Sr", "2a", 0, 0, 0], ["Sr", "4i", 0.1799, 0, 0.6307], ["Ga", "4i", 0.3079, 0, 0.0661], ["Ge", "4i", 0.4801, 0, 0.6551]], "relaxed_in": "r²SCAN", "starting_structure": "a calculated one from the Alexandria database"}, "values": {"plasma_frequency_eV": 2.79, "rms_fermi_velocity_1e5_m_per_s": 4.76, "resistivity_times_mean_free_path_1e-16_ohm_m2": 31.2, "lowest_plasma_frequency_eV": 1.88, "highest_plasma_frequency_eV": 3.53, "resistivity_times_mean_free_path_along_best_axis_1e-16_ohm_m2": 20.9, "resistivity_times_mean_free_path_along_worst_axis_1e-16_ohm_m2": 60.5}, "ground_state": {"method": "r²SCAN", "program": "dft", "energy_above_hull_meV_per_atom": 75, "magnetic_order": "none"}, "notes_on_the_results": {"notes": ["The plasma frequency is 3.53 eV along b, 2.72 at 5° from the normal to the ab plane and 1.88 at 5° from a, with a root mean square of 2.79. On their own k-mesh, these sums have 0.37 states per eV and atom at the Fermi level.", "The resistivity times λ is 20.9 × 10⁻¹⁶ Ω m² along b, 31.6 at 9° from the normal to the ab plane and 60.5 at 9° from a, with a harmonic mean of 31.2.", "The remaining notes are on the crystal's structure and ground state.", "The crystal lies 75 meV per atom above another structure of this formula, one built by analogy with a form of Sr₃Al₂Ge₂, in space group Immm."]}, "run_times": {"this_property": ["r²SCAN single point with band energies, 3 runs (7 atoms, 240 k-points): from 7 s (bands at 113 k-points) to 14 s (bands at 320 k-points) on 16 vCPUs (AMD EPYC), summing to 33 s.", "BoltzTraP2, band interpolation and Boltzmann transport, 2 runs (7 atoms, 4 bands): 3 s (113 irreducible k-points) and 3 s (314 irreducible k-points) on 4 vCPUs (AMD EPYC).", "Together these used 9.2 vCPU-minutes."]}}